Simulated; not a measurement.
{"formula": "YGaTe3", "space_group": "Ama2", "property": "refractive index and optical absorption", "method": {"name": "r²SCAN+rVV10 by independent particles, moved to HSE06's gap, without excitons, local fields, phonons or spin–orbit coupling", "program": "dft", "known_error": "In our tests on 54 crystals with direct gaps over 1.2 eV, it missed the refractive index measured below the gap by 3% on average, while Abbe numbers were about a quarter too high, and absorption near the edge was often only half the measured."}, "notes": ["Local fields would lower the index and the absorption most for light polarised perpendicular to its layers. In our tests on four layered semiconductors, that index less the one within the layers was 0.2 to 0.6 too high, so a large birefringence may be half the real one, and a small one many times too small or of the wrong sign. If p, d or f levels of Te form a band edge, spin–orbit coupling mixes them, which can brighten a weak or forbidden transition, though not one that parity forbids, and can shrink the spread between polarisations.", "The onsets share the error of HSE06's gap. In our tests on 150 semiconductors to which it gave 1 to 4 eV, HSE06 missed the measured gap by 0.3 eV on average, and was up to about 1 eV too narrow in ionic ones.", "Coordinates of k are in the reciprocal axes of the conventional cell.", "The remaining notes are on the crystal's structure and ground state.", "Without spin–orbit coupling, a narrow gap in r²SCAN+rVV10 of a compound of Sb, Te, Hg or Tl can be too wide as well as too narrow.", "With spin–orbit coupling a gap in r²SCAN+rVV10 is usually too narrow, so it needn't be nearer the real one than the gap without."], "caution": "Some of these results are doubtful; see the notes after them.", "values": {"refractive_index_at_long_wavelengths": 2.83, "electronic_permittivity": 8.03, "refractive_index_at_589_nm": 3.34, "refractive_index_at_589_nm_by_polarisation": {"along a": 3.51, "along b": 3.07, "along c": 3.45}, "birefringence_at_long_wavelengths": 0.188, "birefringence_at_589_nm": 0.444, "abbe_number": null, "onset_of_direct_absorption_at_1_per_μm_eV": 1.75, "onset_above_band_gap_eV": 0.71, "onset_of_direct_absorption_at_10_per_μm_eV": 2.37, "direct_absorption_at_589_nm_per_μm": 5.9, "efficiency_of_an_ideal_solar_cell_0.5_μm_thick_by_direct_absorption_percent": 17.3}, "structure": {"cell": {"a": 4.266, "b": 23.641, "c": 7.068}, "sites": [["Y", "4b", 0.25, 0.168, 0], ["Ga", "4b", 0.25, 0.3784, 0.0747], ["Te", "4b", 0.25, 0.0687, 0.7189], ["Te", "4b", 0.25, 0.2769, 0.2401], ["Te", "4b", 0.25, 0.3959, 0.7139]], "relaxed_in": "r²SCAN+rVV10", "starting_structure": "a guess, made by putting other elements into a known structure and scaling its cell"}, "ground_state": {"method": "r²SCAN+rVV10", "program": "dft", "energy_above_hull_meV_per_atom": 55, "magnetic_order": "none"}, "notes_on_the_results": {"notes": ["Every transition is moved up by 0.39 eV, which makes the least direct gap 1.16 eV, as in HSE06. The band gap in HSE06 is 1.04 eV, and without phonons nothing is absorbed between the two.", "The transition across r²SCAN+rVV10's least direct gap, at the zone-boundary point k = (0, 1, 0), is forbidden or nearly so: its Kane energy 2|p|²/m is under 0.01 eV. The first transition at that point whose mean Kane energy is 1 eV or more lies 0.67 eV higher.", "Direct absorption that is under 1 per μm, but can still matter in a thick piece, begins at the least direct gap of 1.16 eV.", "Some polarisation reaches 1 per μm at 1.66 eV, and at 1.93 eV all of them do, a spread of 0.27 eV. By axis, it is first reached at 1.93 eV along a, 1.66 eV along b and 1.76 eV along c.", "Up to 8 eV, the mean ε₂, smoothed, has peaks of 8.7 at 2.9 eV, 10 at 3.8 eV and 9.7 at 5.5 eV.", "Light of 589 nm lies above the direct gap, so the index there is the real part of a complex one, which we haven't tested and which can change fast with the wavelength. The mean index rises by 0.4329 from 656 to 486 nm, for an Abbe number of 5.4, which doesn't count, since the crystal absorbs at or near those wavelengths.", "Sunlight (AM1.5G) offers 46.3 mA/cm² above the band gap of 1.04 eV, of which a film 500 nm thick on a mirror, with no reflection at its front, absorbs 25.8 by direct transitions. With only the radiative loss of a perfect absorber with that gap, a film's efficiency would be 17.3%.", "Spin–orbit coupling, which is left out, narrows the least direct gap by 0.23 eV, and may move the onsets by as much. The absorption at 589 nm could then be much stronger."]}, "run_times": {"this_property": ["HSE06 single point with band energies (10 atoms, 56 k-points, bands at 3 k-points): 48 s on 16 vCPUs (AMD EPYC).", "r²SCAN+rVV10 single point with independent-particle optics, 2 runs (10 atoms, 96 k-points): 72 s (1 k-point for the optics, 28 empty bands) and 15 min (71 empty bands) on 4 vCPUs (AMD EPYC).", "Together these used 79 vCPU-minutes."]}}